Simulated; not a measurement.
{"property": "energy of a planar fault", "host": "BeO", "host_structure": "wurtzite", "fault": "I2 stacking fault on (0 0 0 1)", "condition": "−3% of normal strain", "series": ["The I2 stacking fault on (0 0 0 1) in wurtzite BeO, by normal strain"], "definition": "The energy is the excess over the perfect crystal, for each unit of the fault's area. The strain lies along the normal, with the plane's lattice held. Every functional's energy is at r²SCAN's constant normal stress, and counts the work done against that, which is most of the strain's effect, so their agreement on it says little.", "method": "r²SCAN, with plane waves and PAW, in a periodic cell of 48 atoms with no vacuum, and one fault in its 51 Å. The stacking defines the structure, so none was searched for. The atoms and the cell relaxed along the normal, keeping the threefold symmetry. The plane waves faded out smoothly about a cutoff of 540 eV, with Gaussian smearing of 0.01 eV, and energies are taken to zero width. It was relaxed on 10×10×1 (generalised) k-points, and its energy is on 17×17×1 (generalised). The DFT code's search for lower electronic states ran on each final structure, and included magnetic ones. HSE06, PBEsol and LDA repeated it as single points on r²SCAN's structures, at 510, 510 and 510 eV. The structures were scaled by 1.000 for PBEsol and 0.990 for LDA, which brings the pure host to that functional's own volume. HSE06 took the coarser mesh, and its energies add r²SCAN's change from that to the finer one. TASK gave band edges alone. There is no spin–orbit coupling, and no vibration or temperature. Neighbours are listed out to 2.00 Å, or to 1.22 times the nearest one's distance if that is more.", "known_errors": "Against measured intrinsic, I2 and single Shockley faults in 20 semiconductors, the median error was 10% (6 mJ/m²) in r²SCAN, 11% in HSE06, 18% in PBEsol and 29% in LDA. r²SCAN missed by a factor of 1.7 to 4.6 in ZnO, where it was low, and in GaN, InN, BeO, ZnS and ZnSe, where it was high. Other stackings' energies weren't checked. Cells half as long again moved 14 faults' energies by 1.2 mJ/m² (0.5%) on average, and at most by 9 (2.5%). The effect of strain or of carriers hasn't been checked against measurements.", "fault_energy_mJ_per_m2": {"r2SCAN": 99.7, "HSE06": 116, "PBEsol": 95.4, "LDA": 87.5}, "agreement": "The methods agree on the sign. They span 28.5, or 29% of their mean size.", "band_edges": {"about": "These are one-electron levels of the repeated cell, with no exciton. Each shift is from the perfect crystal's edge, aligned by the atoms' potentials midway between faults, and a narrowing over the gap means that the bands overlap. r²SCAN looked for the edges at the crystal's valleys and along lines of the plane's zone, and the other functionals took its best k-points, which are in the cell's first two reciprocal vectors. A share is a level's within 6 Å of a fault's middle, where 21% of the atoms lie. A level that the fault binds weakly or repels depends on the faults' spacing, and on the field that their steps of potential leave between them. A shift away from the gap comes from the repetition, and a lone fault has none. Against 12 measured falls of an exciton's energy at stacking faults, HSE06's narrowing had a median error of 23% (0.03 eV). It was within 15% for six of seven faults in 4H-SiC and 78% too large for the (4,1) fault, and 31 to 52% too small in GaN, ZnO and GaAs. Other boundaries' levels weren't checked. Cells half as long again moved five narrowings by 0.02 eV (14%) on average, and more than doubled 3C-SiC's, which is polar.", "HSE06": {"perfect_gap_eV": 9.788, "narrowing_eV": 0.405, "last_filled_level": {"shift_eV": 0.04, "share_near_a_fault": 0.26, "k_in_the_plane": [0.0, 0.0]}, "first_empty_level": {"shift_eV": -0.365, "share_near_a_fault": 0.98, "k_in_the_plane": [0.5, 0.0]}}, "r2SCAN": {"perfect_gap_eV": 8.763, "narrowing_eV": 0.305, "last_filled_level": {"shift_eV": 0.042, "share_near_a_fault": 0.26, "k_in_the_plane": [0.0, 0.0]}, "first_empty_level": {"shift_eV": -0.263, "share_near_a_fault": 0.99, "k_in_the_plane": [0.5, 0.0]}}, "TASK": {"perfect_gap_eV": 10.121, "narrowing_eV": 0.35, "last_filled_level": {"shift_eV": 0.05, "share_near_a_fault": 0.26, "k_in_the_plane": [0.0, 0.0]}, "first_empty_level": {"shift_eV": -0.301, "share_near_a_fault": 0.99, "k_in_the_plane": [0.5, 0.0]}}, "agreement_on_the_narrowing": "The methods agree on the sign. They span 0.1, or 28% of their mean size."}, "rise_in_an_electron's_potential_energy_across_the_fault_towards_the_cation_face_eV": {"r2SCAN": -0.369, "HSE06": -0.367, "PBEsol": -0.373, "LDA": -0.373}, "at_the_fault_r2SCAN": {"energy_for_each_cell_of_the_plane_meV": 39.0, "area_of_that_cell_ang2": 6.27, "on_the_coarser_mesh_mJ_per_m2": 99.7, "expansion_along_the_normal_ang": 0.019, "layers_by_cubic_or_hexagonal_stacking": "hhhhhhhhhhhcchhhhhhhhhhh", "nearest_inequivalent_atoms": [{"element": "O", "height_ang": -4.5, "stacking": "hexagonal", "neighbours_ang": "1 Be at 1.616, 3 Be at 1.633", "bader_charge_e": -1.76}, {"element": "Be", "height_ang": -3.99, "stacking": "hexagonal", "neighbours_ang": "1 O at 1.616, 3 O at 1.633", "bader_charge_e": 1.76}, {"element": "O", "height_ang": -2.38, "stacking": "hexagonal", "neighbours_ang": "1 Be at 1.616, 3 Be at 1.632", "bader_charge_e": -1.75}, {"element": "Be", "height_ang": -1.88, "stacking": "cubic", "neighbours_ang": "1 O at 1.621, 3 O at 1.632", "bader_charge_e": 1.76}, {"element": "O", "height_ang": -0.26, "stacking": "cubic", "neighbours_ang": "1 Be at 1.621, 3 Be at 1.634", "bader_charge_e": -1.75}, {"element": "Be", "height_ang": 0.25, "stacking": "cubic", "neighbours_ang": "1 O at 1.620, 3 O at 1.634", "bader_charge_e": 1.75}, {"element": "O", "height_ang": 1.87, "stacking": "cubic", "neighbours_ang": "1 Be at 1.620, 3 Be at 1.635", "bader_charge_e": -1.76}, {"element": "Be", "height_ang": 2.38, "stacking": "hexagonal", "neighbours_ang": "1 O at 1.615, 3 O at 1.635", "bader_charge_e": 1.75}, {"element": "O", "height_ang": 3.99, "stacking": "hexagonal", "neighbours_ang": "1 Be at 1.615, 3 Be at 1.633", "bader_charge_e": -1.76}, {"element": "Be", "height_ang": 4.5, "stacking": "hexagonal", "neighbours_ang": "1 O at 1.616, 3 O at 1.633", "bader_charge_e": 1.76}]}, "perfect_crystal_r2SCAN": {"space_group": "P6_3mc (186)", "unstrained_cell_to_which_the_indices_refer": {"a_ang": 2.691, "b_ang": 2.691, "c_ang": 4.371, "alpha": 90.0, "beta": 90.0, "gamma": 120.0}, "bulk_modulus_at_fixed_shape_and_sites_GPa": 225, "unstrained_gap_eV": 8.56, "stress_xx_yy_zz_GPa_tension_positive": [-3.1, -3.1, -15.8], "atoms": [{"element": "O", "neighbours_ang": "1 Be at 1.617, 3 Be at 1.633", "bader_charge_e": -1.76}, {"element": "Be", "neighbours_ang": "1 O at 1.617, 3 O at 1.633", "bader_charge_e": 1.76}]}, "structure_r2SCAN": {"space_group": "R3m (160)", "cell_ang": [[2.691, 0.0, 0.0], [1.345, 2.33, 0.0], [-1.345, -0.777, 50.894]], "atoms_ang": ["Be 0.000 0.000 -0.009", "O 0.000 0.000 1.607", "Be 1.345 0.777 2.111", "O 1.345 0.777 3.727", "Be 0.000 0.000 4.231", "O 0.000 0.000 5.847", "Be 1.345 0.777 6.351", "O 1.345 0.777 7.967", "Be 0.000 0.000 8.471", "O 0.000 0.000 10.087", "Be 1.345 0.777 10.591", "O 1.345 0.777 12.207", "Be 0.000 0.000 12.711", "O 0.000 0.000 14.327", "Be 1.345 0.777 14.831", "O 1.345 0.777 16.447", "Be 0.000 0.000 16.952", "O 0.000 0.000 18.567", "Be 1.345 0.777 19.072", "O 1.345 0.777 20.687", "Be 0.000 0.000 21.192", "O 0.000 0.000 22.807", "Be 1.345 0.777 23.309", "O 1.345 0.777 24.929", "Be 2.691 1.554 25.437", "O 2.691 1.554 27.056", "Be 0.000 0.000 27.566", "O 0.000 0.000 29.181", "Be 2.691 1.554 29.685", "O 2.691 1.554 31.301", "Be 0.000 0.000 31.805", "O 0.000 0.000 33.421", "Be 2.691 1.554 33.925", "O 2.691 1.554 35.541", "Be 0.000 0.000 36.045", "O 0.000 0.000 37.661", "Be 2.691 1.554 38.165", "O 2.691 1.554 39.781", "Be 0.000 0.000 40.285", "O 0.000 0.000 41.901", "Be 2.691 1.554 42.405", "O 2.691 1.554 44.021", "Be 0.000 0.000 44.525", "O 0.000 0.000 46.141", "Be 2.691 1.554 46.645", "O 2.691 1.554 48.261", "Be 0.000 0.000 48.765", "O 0.000 0.000 50.381"]}, "run_times": ["r²SCAN relaxation of the perfect crystal, in the DFT code (4 atoms): 10 s on 8 vCPUs (AMD EPYC).", "r²SCAN relaxation of a fault, with single points of it and of the perfect crystal, in the DFT code (48 atoms): 175 s on 16 vCPUs (Intel Xeon 6975P-C).", "HSE06 single points on r²SCAN's structures, in the DFT code (48 atoms): 390 s on 16 vCPUs (AMD EPYC).", "PBEsol search for the perfect crystal's volume, in the DFT code (4 atoms): 4 s on 8 vCPUs (AMD EPYC).", "PBEsol single points on r²SCAN's structures, in the DFT code (48 atoms): 104 s on 16 vCPUs (AMD EPYC).", "LDA search for the perfect crystal's volume, in the DFT code (4 atoms): 4 s on 8 vCPUs (AMD EPYC).", "LDA single points on r²SCAN's structures, in the DFT code (48 atoms): 151 s on 16 vCPUs (Intel Xeon).", "TASK single points on r²SCAN's structures, in the DFT code (48 atoms): 150 s on 16 vCPUs (AMD EPYC 9755)."]}